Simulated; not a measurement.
{"formula": "Ca3Hf3WN8", "space_group": "R-3m", "property": "orbital make-up of the electronic states", "method": {"name": "r²SCAN, with Löwdin's projections of the states", "program": "our DFT code", "known_error": "In our tests on 61 crystals, our DFT code and VASP agreed within 0.05 eV on a centre and 1 point on a share nine times in ten, but another choice of orbitals often changes a share by 10 to 60% of itself, and typically moves a centre by 0.1 eV, or by 0.3 for an early metal's d and 0.7 for a metal's p."}, "notes": ["Our DFT code projects the states on free atoms' orbitals, made orthogonal by Löwdin's method, and our own script averages over energy, so counts and shares are approximate.", "A shell's centre is the mean energy of the middle 80% of its filled states, over all its element's atoms, and its marks are the means around their 10% and 90% points. Its count includes its share of the bonds, so a formally empty shell has one too.", "What a shell has below the lowest energy that is counted, as in the 2s bands of N, O and F, is left out, so its count can be short.", "Energies are from the valence-band top, and states are counted down to −12 eV. A shell may have gaps between its marks, so its centre is a mean and needn't be a level. Weight in a distant band can pull a mark far out, and the centre too.", "The shares of the highest filled and the lowest empty state are means over any states that are degenerate with them. Those within 0.3 eV can differ, since a flatter band nearby can outweigh that state.", "The rest of the states lies in shells that aren't named, such as most elements' outer s, or in no orbital, as between the atoms. Most metals' empty p shells aren't projected on, so their neighbours' counts and shares take in part of that weight.", "The empty d shell of Ca is projected on for the shares, and not for the counts.", "The d shell of Ca is wide enough to take in part of the neighbours' states, so its weight in the filled states can be too high.", "These states are calculated without spin–orbit coupling, which would split Hf 5d and W 5d."], "values": {"filled_shells": {"Hf 5d": {"electrons_per_atom": 2.0, "centre_eV": -3.2, "lower_mark_eV": -4.8, "upper_mark_eV": -1.6}, "W 5d": {"electrons_per_atom": 3.4, "centre_eV": -4.22, "lower_mark_eV": -5.2, "upper_mark_eV": -2.7}, "N 2p": {"electrons_per_atom": 4.3, "centre_eV": -2.52, "lower_mark_eV": -4.5, "upper_mark_eV": -0.8}}, "shares_within_0.3_eV_of_the_valence_band_top_percent": {"N 2p": 92, "Ca 3d": 2, "Hf 5d": 2, "W 5d": 1, "the rest": 3}, "shares_within_0.3_eV_of_the_conduction_band_bottom_percent": {"Hf 5d": 32, "W 5d": 24, "Ca 3d": 23, "N 2p": 19, "the rest": 2}, "shares_of_the_highest_filled_state_percent": {"N 2p": 97, "the rest": 3}, "shares_of_the_lowest_empty_state_percent": {"Hf 5d": 35, "Ca 3d": 27, "W 5d": 23, "N 2p": 14, "the rest": 1}}, "structure": {"cell": {"a": 6.41, "c": 16.836}, "sites": [["Ca", "9d", 0.5, 0, 0.5], ["Hf", "9e", 0.5, 0, 0], ["W", "3a", 0, 0, 0], ["N", "6c", 0, 0, 0.2627], ["N", "18h", 0.1557, 0.8443, 0.0663]], "relaxed_in": "r²SCAN", "starting_structure": "a calculated one from the Alexandria database"}, "ground_state": {"method": "r²SCAN", "program": "our DFT code", "energy_above_hull_meV_per_atom": 51, "magnetic_order": "none"}, "notes_on_the_results": {"notes": ["The remaining notes are on the crystal's structure and ground state.", "At its size, the gap in r²SCAN is typically 20 to 40% too narrow, by our tests, and can be under half the real one."]}, "run_times": {"this_property": ["Our DFT code, r²SCAN single point with density of states, 2 runs (15 atoms, 6×6×6 k-mesh, 11×11×11 k-mesh for the density of states): 21 to 22 s each on 16 vCPUs (AMD EPYC).", "Of these, the runs added for the analysis of the shells (methods run: r²SCAN) used 5.6 vCPU-minutes.", "Of these, the runs added for the analysis of the band edges (methods run: r²SCAN) used 5.9 vCPU-minutes.", "A calculation may also rest on runs that weren't added for it."]}}